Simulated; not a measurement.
{"formula": "HgCr(SeO4)2", "space_group": "C2/m", "property": "magnetic ground state among collinear orders", "method": {"name": "r²SCAN", "program": "dft", "known_error": "On insulators without a U in our tests, it told rightly whether a magnet has a net moment or is an antiferromagnet in 124 of 135, missed measured ordered moments by 0.4 μB on average, and gave an order to 9 of 22 that really have none. Its competing phases and elements may have used any of our builds. Put on one zero, their energies agreed within 0.13 meV per atom in nine of ten, but about one magnetic run in fifty ended in another state."}, "notes": ["The moments are spins alone, and a site's is that within a sphere whose radius is about 0.4 of its atom's shortest bond.", "The values with spin–orbit coupling rest on a further run, with no atom moved and the spins started along c. All the others leave it out."], "caution": "Some of these results are doubtful; see the notes after them.", "structure": {"cell": {"a": 8.264, "b": 5.388, "c": 7.749, "beta": 84.67}, "sites": [["Hg", "2a", 0, 0, 0], ["Cr", "2c", 0, 0, 0.5], ["Se", "4i", 0.3737, 0, 0.2969], ["O", "4i", 0.2371, 0, 0.4663], ["O", "4i", 0.3089, 0, 0.1066], ["O", "8j", 0.0068, 0.2523, 0.6854]], "relaxed_in": "r²SCAN", "starting_structure": "a calculated one from the Alexandria database"}, "values": {"magnetic_order": "antiferromagnetic", "kind_of_order_is_decided_in_this_method": true, "net_moment_μB_per_formula_unit": 0.0, "site_moments_μB": {"Hg": [0.35, -0.35], "Cr": [2.37, -2.37]}, "with_spin_orbit": {"sizes_of_spin_moments_μB": {"Hg": 0.35, "Cr": 2.37}}, "without_it_on_the_same_k_points": {"sizes_of_spin_moments_μB": {"Hg": 0.35, "Cr": 2.37}}, "list_of_orders": [{"order": "the ground state's order (spins opposed in half of the Cr–Cr pairs at 4.93 Å and none at 7.78 Å)", "energy_meV_per_magnetic_atom": -26}, {"order": "spins opposed in all of the Cr–Cr pairs at 4.93 Å and none at 7.78 Å", "energy_meV_per_magnetic_atom": -17.5}, {"order": "parallel spins", "energy_meV_per_magnetic_atom": 0}, {"order": "spins opposed in all of the Cr–Cr pairs at 4.93 Å and all at 7.78 Å", "energy_meV_per_magnetic_atom": 91}]}, "ground_state": {"method": "r²SCAN", "program": "dft", "energy_above_hull_meV_per_atom": 123}, "notes_on_the_results": {"notes": ["By their coarse meshes of k-points, the list's energies can be several meV off.", "Spins are opposed in half of the Cr–Cr pairs at 4.93 Å and in all at 5.39 Å. The spins form alternating (110) layers, 4.5 Å apart.", "This is the lowest state found from 12 collinear starts. The list's distances and energies, per Cr, are from rougher runs with fewer k-points, on the structure relaxed from parallel spins. With the two compared states relaxed and with the full k-points, this state lies 27 meV per Cr below parallel spins. The list leaves out further states, from +93 up. In the list, the states at 0 and +91 are metals.", "In its magnetic order, a distortion shifts atoms by up to 0.02 Å, which is averaged out in the structure that is given.", "Without a U, the gap in r²SCAN of a compound with moments on an open d shell can be several times too narrow."]}}